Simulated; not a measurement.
{"formula": "Mn4GaAl", "space_group": "P-1", "property": "relaxed structure and formation energy", "method": {"name": "r²SCAN", "program": "dft", "known_error": "On magnetic metals in our tests, it missed measured formation enthalpies by 0.08 eV per atom and volumes by 2% on average. Its competing phases and elements may have used one too. Put on one zero, their energies agreed within 0.13 meV per atom in nine of ten, but about one magnetic run in fifty ended in another state."}, "notes": ["A learned potential took the relaxation's first steps, and DFT finished it. No distortion of lower symmetry was looked for, except any that an order of spins or orbitals brings, so the crystal may be unstable against one.", "The hull is built from a list of measured and predicted phases of these elements, in the same method. Most of those were relaxed by a learned potential and then loosely by DFT, which in a few left the potential's cell as it was.", "In our tests the cohesive energies of 22 transition metals missed by 0.4 eV per atom on average, and a compound carries its elements' errors in proportion.", "The states at the Fermi level are averaged over about 0.1 eV.", "A label such as Mn1 counts that element's sites, in the structure's order.", "r²SCAN can give a metal moments that are too large, or that the real one lacks, and can choose the wrong order.", "r²SCAN's large moments on Mn made several metals' volumes over 5% too large in our tests."], "values": {"formation_energy_eV_per_atom": -0.19, "energy_above_hull_meV_per_atom": 33, "cohesive_energy_eV_per_atom": 3.41, "band_gap_eV": 0.0, "states_at_fermi_level_per_eV_per_atom": 0.61, "unenhanced_sommerfeld_coefficient_mJ_per_K2_per_mol_of_atoms": 1.45, "density_g_per_cm3": 6.09, "volume_Å3_per_atom": 14.39, "magnetic_order": "antiferromagnetic", "kind_of_order_is_decided_in_this_method": true, "net_moment_μB_per_formula_unit": 0.0, "dimensions_of_bonding": 3, "is_polar": false, "nearest_neighbours_Å": {"Mn–Mn": 2.63, "Mn–Ga": 2.65, "Mn–Al": 2.66}, "neighbours": {"Mn1": "7 Mn at 2.63 to 2.90 Å, 2 Ga at 2.65 and 2.85 Å and 3 Al (1 at 2.66, 1 at 2.67 and 1 at 2.83 Å) [cuboctahedron]", "Mn2": "7 Mn at 2.63 to 2.89 Å, 3 Ga (1 at 2.65, 1 at 2.67 and 1 at 2.85 Å) and 2 Al at 2.69 and 2.83 Å [cuboctahedron]", "Ga": "10 Mn (4 at 2.65, 2 at 2.67 and 4 at 2.85 Å) and 2 Al at 2.76 Å [cuboctahedron]", "Al": "10 Mn at 2.66 to 2.83 Å and 2 Ga at 2.76 Å [cuboctahedron]"}, "lowest_mixture_of_other_formulas": [{"formula": "Mn3Ga", "space_group": "I4/mmm", "share_of_atoms": 0.667, "formation_energy_eV_per_atom": -0.172, "structure_is_from": "the Materials Project"}, {"formula": "MnAl", "space_group": "P4/mmm", "share_of_atoms": 0.333, "formation_energy_eV_per_atom": -0.324, "structure_is_from": "the Materials Project"}], "energy_above_that_mixture_meV_per_atom": 33}, "structure": {"cell": {"a": 4.478, "b": 4.829, "c": 4.834, "alpha": 95.97, "beta": 105.21, "gamma": 117.47}, "sites": [["Mn", "2i", 0.1708, 0.8394, 0.5019], ["Mn", "2i", 0.3268, 0.6617, 0.9913], ["Ga", "1a", 0, 0, 0], ["Al", "1h", 0.5, 0.5, 0.5]], "relaxed_in": "r²SCAN", "before_relaxation": {"source": "a calculated one from the Alexandria database", "space_group": "Cmmm", "cell": {"a": 3.94, "b": 9.014, "c": 3.935}, "sites": [["Mn", "4i", 0, 0.3241, 0], ["Mn", "4j", 0, 0.1764, 0.5], ["Ga", "2a", 0, 0, 0], ["Al", "2c", 0.5, 0, 0.5]]}}, "notes_on_the_results": {"notes": ["The crystal's relaxation began in space group Cmmm with 6 atoms in the primitive cell, and didn't keep that symmetry.", "The formation energy is relative to antiferromagnetic δ-Mn (lower in r²SCAN than its usual form), α-Ga and fcc Al.", "Another structure of this formula, one from Alexandria in space group Cmmm, lies 22 meV per atom above the crystal."]}, "run_times": {"relaxation_and_ground_state": ["The learned potential PET-OMat, first guess at the structure, which DFT may not use (6 atoms): 10 s on 4 vCPUs (AMD EPYC).", "r²SCAN single point (6 atoms, 144 k-points, spin-polarised): 2.5 min on 4 vCPUs (Intel Xeon 6975P-C).", "r²SCAN relaxation, 3 runs (spin-polarised): from 16 s (6 atoms, 432 k-points, 6 steps) to 27 s (12 atoms, 216 k-points, 8 steps) on 4 vCPUs, summing to 67 s.", "r²SCAN relaxation, 3 runs (spin-polarised): from 11 s (6 atoms, 1,024 k-points, 5 steps) to 43 s (12 atoms, 245 k-points, 11 steps) on 16 vCPUs (AMD EPYC), summing to 69 s.", "r²SCAN relaxation (12 atoms, 252 k-points, spin-polarised, 5 steps): 4 s on one H100 GPU.", "r²SCAN single point, 42 runs (spin-polarised): from 6 s (6 atoms, 360 k-points, light settings) to 2.2 min (6 atoms, 504 k-points, light settings) on 4 vCPUs, summing to 14 min.", "r²SCAN single point, 3 runs (12 atoms, spin-polarised, light settings): from 4 s (180 k-points) to 6 s (192 k-points) on 16 vCPUs (AMD EPYC), summing to 15 s.", "r²SCAN single point with band energies (12 atoms, 528 k-points, bands at 679 k-points, spin-polarised): 57 s on 16 vCPUs (AMD EPYC).", "Together these used 1.8 vCPU-hours and 4 s of an H100."]}}